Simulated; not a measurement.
{"formula": "SrZnCmRuO6", "space_group": "Pc", "property": "refractive index and optical absorption", "method": {"name": "r²SCAN by independent particles, moved to HSE06's gap, without excitons, local fields, phonons or spin–orbit coupling", "program": "dft", "known_error": "We have no test on magnets, and in our tests on 54 other crystals with direct gaps over 1.2 eV, it missed the refractive index measured below the gap by 3% on average."}, "notes": ["In a magnet one shift for all transitions is crude, and those within an ion's own shell, which colour many such crystals, are missing. With Cm, spin–orbit coupling could lower the edge by anything from almost nothing to about 1.2 eV, and no value from this spectrum is corrected for that. If p, d or f levels of Cm form a band edge, spin–orbit coupling mixes them, which can brighten a weak or forbidden transition, though not one that parity forbids. r²SCAN misplaces the f levels of Cm, so the transitions from or to them are unreliable.", "The onsets share the error of HSE06's gap. We have no test on such magnets, and in our tests on four magnetic dioxides of actinides HSE06 missed the measured gap by 0.3 eV on average.", "The remaining notes are on the crystal's structure and ground state.", "Nearly all the compounds of Cm from which the hull is built are copies of like elements' compounds, so a missing competing phase is likelier than usual.", "With spin–orbit coupling a gap in r²SCAN is usually too narrow, so it needn't be nearer the real one than the gap without.", "The magnetic orders were compared without spin–orbit coupling, which is strong on Ru, and can change which is lowest.", "r²SCAN can choose the wrong magnetic order, or give one to a crystal that really has none."], "caution": "The crystal's structure or ground state is in some doubt; see the notes after the results.", "values": {"refractive_index_at_long_wavelengths": 2.41, "electronic_permittivity": 5.8, "refractive_index_at_589_nm": 2.6, "refractive_index_at_589_nm_by_polarisation": {"nearly perpendicular to the bc plane": 2.56, "at 3° from c": 2.61, "along b": 2.63}, "birefringence_at_long_wavelengths": 0.05, "birefringence_at_589_nm": 0.078, "abbe_number": null, "onset_of_direct_absorption_at_1_per_μm_eV": 2.67, "onset_above_band_gap_eV": 0.09, "onset_of_direct_absorption_at_10_per_μm_eV": 2.89, "direct_absorption_at_589_nm_per_μm": 0, "efficiency_of_an_ideal_solar_cell_0.5_μm_thick_by_direct_absorption_percent": 9.1}, "structure": {"cell": {"a": 5.518, "b": 5.657, "c": 9.548, "beta": 125.22}, "sites": [["Sr", "2a", 0, 0.211, 0], ["Zn", "2a", 0.2567, 0.2394, 0.7486], ["Cm", "2a", 0.5215, 0.3095, 0.4993], ["Ru", "2a", 0.7573, 0.2471, 0.2507], ["O", "2a", 0.0992, 0.2324, 0.4937], ["O", "2a", 0.447, 0.2766, 0.0074], ["O", "2a", 0.5139, 0.0575, 0.2983], ["O", "2a", 0.5904, 0.4784, 0.7932], ["O", "2a", 0.8956, 0.0414, 0.7023], ["O", "2a", 0.9961, 0.4591, 0.2139]], "relaxed_in": "r²SCAN", "starting_structure": "a guess, made by putting other elements into another crystal's structure, with its cell estimated from like compounds, by learned potentials and a fit to DFT's volumes"}, "ground_state": {"method": "r²SCAN", "program": "dft", "energy_above_hull_meV_per_atom": 8, "magnetic_order": "antiferromagnetic", "kind_of_order_is_decided_in_this_method": false}, "notes_on_the_results": {"notes": ["Every transition is moved up by 1.26 eV, which makes the least direct gap 2.62 eV, as in HSE06. The band gap in HSE06 is 2.58 eV, and without phonons nothing is absorbed between the two.", "The transition across r²SCAN's least direct gap is forbidden or nearly so: its Kane energy 2|p|²/m is under 0.01 eV. No transition at that point up to 3.0 eV higher has a mean Kane energy of 1 eV.", "The polarisations' onsets lie close together: their spread, from where one reaches 1 per μm to where all do, is 0.02 eV.", "Up to 10 eV, the mean ε₂, smoothed by 0.1 eV, has peaks of 4.5 at 3.6 eV, 5.9 at 6.1 eV and 4.5 at 8.2 eV.", "The mean index rises by 0.2499 from 656 to 486 nm, for an Abbe number of 6.4, which doesn't count, since the crystal absorbs at or near those wavelengths.", "Sunlight (AM1.5G) offers 5.3 mA/cm² above the band gap of 2.58 eV, of which a film 500 nm thick on a mirror, with no reflection at its front, absorbs 4.4. With only the radiative loss of a perfect absorber with that gap, a film's efficiency would be 9.1%.", "The remaining notes are on the crystal's structure and ground state.", "The magnetic order is undecided, since the lowest states are too close to rank with confidence.", "The gap depends on the order: in r²SCAN and on the same k-points, another state, with a net moment of 4.0 μB per formula unit, has a gap that is 0.18 eV narrower.", "The ground state's band edges weren't searched for again with spin–orbit coupling, so its gap with that may be too wide.", "Without a U, the gap in r²SCAN of a compound with moments on an open d shell can be several times too narrow."]}, "run_times": {"this_property": ["HSE06 single point with band energies (40 atoms, 18 k-points, bands at 7 k-points, spin-polarised): 10 min on 32 vCPUs (Intel Xeon).", "r²SCAN single point with independent-particle optics, 2 runs (40 atoms, 80 k-points, spin-polarised): 82 s (1 k-point for the optics, 138 empty bands) and 1.7 h (197 empty bands, k·p interpolation between the k-points) on 16 vCPUs.", "Together these used 33 vCPU-hours."]}}